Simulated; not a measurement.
{"formula": "Ca3Ag4Al7", "space_group": "C2/m", "property": "Bader charges", "method": {"name": "r²SCAN, with Bader's analysis of the density", "program": "our DFT code", "known_error": "In our tests on over 100 crystals, our DFT code's and VASP's mean charges of an element differed by 0.01 e in the median, and by about 0.3 e at most, in perchlorates, where our DFT code's match a calculation with all the electrons."}, "notes": ["Sites are numbered by element in the order of the structure's list, and are given only where an element's atoms differ by 0.05 e or more.", "A Bader charge is not an oxidation state: in a salt it's usually smaller, and in an alloy it also counts how the atoms share the space.", "Our own script averages the atoms' charges, and gives any maximum of the density on a bond between two like atoms of a non-metal or metalloid to those atoms.", "Electrons between the atoms, as in an electride, count as an atom's unless the density has a maximum there."], "values": {"mean_charges_e": {"Ca": 1.37, "Ag": -1.76, "Al": 0.42}, "charges_of_unlike_sites_e": {"Ca1": 1.42, "Ca2": 1.34, "Ag1": -1.81, "Ag2": -1.71, "Al1": 0.08, "Al2": 0.32, "Al3": 0.72, "Al4": 0.38}, "mean_basin_volumes_Å3": {"Ca": 14.0, "Ag": 29.5, "Al": 17.1}}, "structure": {"cell": {"a": 16.029, "b": 4.401, "c": 9.704, "beta": 125.08}, "sites": [["Ca", "2a", 0, 0, 0], ["Ca", "4i", 0.3042, 0, 0.3077], ["Ag", "4i", 0.1217, 0, 0.8407], ["Ag", "4i", 0.3379, 0, 0.7119], ["Al", "2c", 0, 0, 0.5], ["Al", "4i", 0.1378, 0, 0.4144], ["Al", "4i", 0.3237, 0, 0.9773], ["Al", "4i", 0.4988, 0, 0.7006]], "relaxed_in": "r²SCAN", "starting_structure": "a calculated one from the Alexandria database"}, "ground_state": {"method": "r²SCAN", "program": "our DFT code", "energy_above_hull_meV_per_atom": 35, "magnetic_order": "none"}, "run_times": {"this_property": ["Our DFT code, r²SCAN single point with Bader charges (14 atoms, 324 k-points): 21 s on 16 vCPUs (AMD EPYC)."]}}